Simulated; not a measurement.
{"formula": "CsHg2VBr8", "space_group": "P-1", "property": "refractive index and optical absorption", "method": {"name": "r²SCAN+rVV10 by independent particles, moved to HSE06's gap, without excitons, local fields, phonons or spin–orbit coupling", "program": "dft", "known_error": "We have no test on magnets, and in our tests on 54 other crystals with direct gaps over 1.2 eV, it missed the refractive index measured below the gap by 3% on average."}, "notes": ["The onsets share the error of HSE06's gap. In our tests on 44 magnetic insulators of 3d metals, HSE06 missed the measured gap, mostly an edge of absorption, by 0.7 eV on average, and was usually too wide.", "The remaining notes are on the crystal's structure and ground state.", "Without a U, the gap in r²SCAN+rVV10 of a compound with moments on an open d shell can be several times too narrow.", "r²SCAN+rVV10 can choose the wrong magnetic order, or give one to a crystal that really has none."], "caution": "Some of these results are doubtful; see the notes after them.", "values": {"refractive_index_at_long_wavelengths": 1.96, "electronic_permittivity": 3.84, "refractive_index_at_589_nm": 2.03, "refractive_index_at_589_nm_by_polarisation": {"at 27° from b": 1.95, "at 34° from a": 2.01, "at 54° from c": 2.14}, "birefringence_at_long_wavelengths": 0.165, "birefringence_at_589_nm": 0.194, "abbe_number": null, "onset_of_direct_absorption_at_1_per_μm_eV": 3.3, "onset_above_band_gap_eV": 0.75, "onset_of_direct_absorption_at_10_per_μm_eV": 3.85, "direct_absorption_at_589_nm_per_μm": 0, "efficiency_of_an_ideal_solar_cell_0.5_μm_thick_by_direct_absorption_percent": 3.7}, "structure": {"cell": {"a": 6.653, "b": 7.109, "c": 8.698, "alpha": 75.39, "beta": 81.51, "gamma": 86.65}, "sites": [["Cs", "1a", 0, 0, 0], ["Hg", "2i", 0.5039, 0.5326, 0.2278], ["V", "1g", 0, 0.5, 0.5], ["Br", "2i", 0.072, 0.5355, 0.773], ["Br", "2i", 0.1896, 0.8016, 0.3675], ["Br", "2i", 0.3271, 0.2872, 0.4767], ["Br", "2i", 0.5272, 0.7726, 0.9511]], "relaxed_in": "r²SCAN+rVV10", "starting_structure": "a calculated one from the Alexandria database"}, "ground_state": {"method": "r²SCAN+rVV10", "program": "dft", "energy_above_hull_meV_per_atom": 45, "magnetic_order": "antiferromagnetic"}, "notes_on_the_results": {"notes": ["Every transition is moved up by 1.62 eV, which makes the least direct gap 2.56 eV, as in HSE06. That is also its band gap, to within 0.02 eV.", "The transition across r²SCAN+rVV10's least direct gap is forbidden or nearly so: its Kane energy 2|p|²/m is under 0.01 eV. No transition at that point up to 3.0 eV higher has a mean Kane energy of 1 eV.", "Direct absorption that is under 1 per μm, but can still matter in a thick piece, begins at the least direct gap of 2.56 eV.", "Some polarisation reaches 1 per μm at 2.60 eV, but from 2.70 to 3.19 eV none does, and only at 3.57 eV do they all. The first polarisation lies at 15° from b and the last at 45° from b, 59° apart. In between, the strongest absorption falls back to 0.00 per μm, at 2.99 eV.", "Up to 10 eV, the mean ε₂, smoothed by 0.1 eV, has peaks of 3.2 at 5.2 eV, 3.3 at 6.3 eV and 3.1 at 8.6 eV.", "The mean index rises by 0.0753 from 656 to 486 nm, for an Abbe number of 13.7, which doesn't count, since the crystal absorbs at or near those wavelengths.", "Sunlight (AM1.5G) offers 5.6 mA/cm² above the band gap of 2.55 eV, of which a film 500 nm thick on a mirror, with no reflection at its front, absorbs 1.8. With only the radiative loss of a perfect absorber with that gap, a film's efficiency would be 3.7%. That is as uncertain as the absorption near the edge.", "The shift exceeds the gap that it corrects, so the strength of the absorption near the edge is uncertain. Where that absorption is strong, the index is uncertain too, even at long wavelengths. In a magnet one shift for all transitions is crude, and those within an ion's own shell, which colour many such crystals, are missing. If p, d or f levels of Hg form a band edge, spin–orbit coupling mixes them, which can brighten a weak or forbidden transition, though not one that parity forbids, and can shrink the spread between polarisations.", "A weaker band lies below the main absorption, and the onset at 1 per μm may be either's.", "The remaining notes are on the crystal's structure and ground state.", "The crystal's relaxation moved far from the starting structure.", "The crystal's strongest bonds, judged by their lengths, formed layers before its relaxation, and now form a three-dimensional network."]}, "run_times": {"this_property": ["HSE06 single point with band energies (24 atoms, 12 k-points, bands at 6 k-points, spin-polarised): 2.7 min on 32 vCPUs (Intel Xeon).", "r²SCAN+rVV10 single point with independent-particle optics (24 atoms, 60 k-points, 30-point k-mesh for the optics, 263 bands, k·p interpolation between the k-points, spin-polarised): 3.0 min on 16 vCPUs (AMD EPYC).", "r²SCAN+rVV10 single point with independent-particle optics (24 atoms, 60 k-points, 1 k-point for the optics, 49 empty bands, spin-polarised): 4.1 min on 16 vCPUs (Intel Xeon).", "Together these used 3.3 vCPU-hours."]}}